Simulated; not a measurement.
{"series": "Ions by the loss of X from MoF3X, in the gas", "what_changes": "the ligand X", "about": "These values are gathered from the members' own records, and the series may have further members that aren't given here. A pair of members is compared in the methods that have both. The methods disagree on it if two put it in opposite orders, each by more than any stated margin, and it's otherwise too close to tell if one is within that margin. Signs are counted likewise. A percentage is null where the mean size is within the margin. Agreement between methods doesn't show that they're right.", "quantities": [{"quantity": "the threshold at 0 K of dissociative attachment, with the electron on what is lost, in eV", "methods_and_checks": ["A threshold is the least energy that an electron has to bring for the parts at rest, with no barrier or resonance calculated, and a negative one means that the step gives out energy. Single points in PySCF, in a triple-zeta basis with diffuse functions (quadruple zeta for CCSD(T)), on ωB97X-D3(BJ) structures, with a shared spin–orbit shift and, unless the value is vertical, zero-point energy. A member may never have been made. Each ion has the lowest form that any start reached. Other isomers weren't searched for, and may lie lower. Thresholds of attachment aren't checked against measurements."], "members": [{"member": "e⁻ + MoHF3 → MoF3 + H⁻ (X = H)", "ωB97M-V": 1.67, "PBE0-D3(BJ)": 1.78, "r²SCAN-D4": 1.85, "B2GP-PLYP-D3(BJ)": 1.87, "CCSD(T)": 1.71}, {"member": "e⁻ + MoMeF3 → MoF3 + CH3⁻ (X = Me)", "ωB97M-V": 2.2, "PBE0-D3(BJ)": 2.33, "r²SCAN-D4": 2.39, "B2GP-PLYP-D3(BJ)": 2.31, "CCSD(T)": 2.19}, {"member": "e⁻ + MoF4 → MoF3 + F⁻ (X = F)", "ωB97M-V": 1.15, "PBE0-D3(BJ)": 1.22, "r²SCAN-D4": 1.42, "B2GP-PLYP-D3(BJ)": 1.16, "CCSD(T)": 1.11}, {"member": "e⁻ + MoF3Cl → MoF3 + Cl⁻ (X = Cl)", "ωB97M-V": -0.33, "PBE0-D3(BJ)": -0.2, "r²SCAN-D4": -0.05, "B2GP-PLYP-D3(BJ)": -0.21, "CCSD(T)": -0.31}, {"member": "e⁻ + MoF3(NH2) → MoF3 + NH2⁻ (X = NH2, amido)", "ωB97M-V": 2.2, "PBE0-D3(BJ)": 2.32, "r²SCAN-D4": 2.4, "B2GP-PLYP-D3(BJ)": 2.28, "CCSD(T)": 2.15}], "agreement": {"margin": 0.05, "all methods": {"on_each_member's_sign": {"agree": 4, "disagree": 0, "too_close_to_tell": 1}, "on_each_pair's_order": {"agree": 9, "disagree": 0, "too_close_to_tell": 1}}, "PBE0-D3(BJ) against ωB97M-V": {"on_each_member's_sign": {"agree": 5, "disagree": 0}, "on_each_pair's_order": {"agree": 9, "disagree": 0, "too_close_to_tell": 1}, "mean_difference": 0.112, "mean_absolute_difference_as_percent_of_the_mean_size": 7.4, "mean_absolute_difference_in_changes_between_members_as_percent_of_their_mean_size": 2.3}, "r²SCAN-D4 against ωB97M-V": {"on_each_member's_sign": {"agree": 4, "disagree": 0, "too_close_to_tell": 1}, "on_each_pair's_order": {"agree": 9, "disagree": 0, "too_close_to_tell": 1}, "mean_difference": 0.224, "mean_absolute_difference_as_percent_of_the_mean_size": 14.8, "mean_absolute_difference_in_changes_between_members_as_percent_of_their_mean_size": 4.6}, "B2GP-PLYP-D3(BJ) against ωB97M-V": {"on_each_member's_sign": {"agree": 5, "disagree": 0}, "on_each_pair's_order": {"agree": 9, "disagree": 0, "too_close_to_tell": 1}, "mean_difference": 0.104, "mean_absolute_difference_as_percent_of_the_mean_size": 6.9, "mean_absolute_difference_in_changes_between_members_as_percent_of_their_mean_size": 6.9}, "CCSD(T) against ωB97M-V": {"on_each_member's_sign": {"agree": 5, "disagree": 0}, "on_each_pair's_order": {"agree": 9, "disagree": 0, "too_close_to_tell": 1}, "mean_difference": -0.008, "mean_absolute_difference_as_percent_of_the_mean_size": 2.1, "mean_absolute_difference_in_changes_between_members_as_percent_of_their_mean_size": 3.9}}}, {"quantity": "the threshold at 0 K of dissociative ionisation, in eV", "methods_and_checks": ["A threshold is the least energy that an electron has to bring for the parts at rest, with no barrier or resonance calculated, and a negative one means that the step gives out energy. Single points in PySCF, in a triple-zeta basis with diffuse functions (quadruple zeta for CCSD(T)), on ωB97X-D3(BJ) structures, with a shared spin–orbit shift and, unless the value is vertical, zero-point energy. A member may never have been made. Each ion has the lowest form that any start reached. Other isomers weren't searched for, and may lie lower. The check that follows covers only the members that are marked as within it. On 16 measured thresholds of dissociative ionisation (of halomethanes, three hydrides and three carbonyls), ωB97M-V is off by a mean of 0.25 eV (2.1%), which passes the limit of 3% that was set beforehand, as do its trends."], "members": [{"member": "e⁻ + MoHF3 → MoF3⁺ + H + 2 e⁻ (X = H)", "ωB97M-V": 11.97, "PBE0-D3(BJ)": 11.89, "r²SCAN-D4": 11.84, "B2GP-PLYP-D3(BJ)": 11.88, "CCSD(T)": 11.99}, {"member": "e⁻ + MoMeF3 → MoF3⁺ + CH3 + 2 e⁻ (X = Me)", "ωB97M-V": 11.79, "PBE0-D3(BJ)": 11.78, "r²SCAN-D4": 11.58, "B2GP-PLYP-D3(BJ)": 11.76, "CCSD(T)": 11.8}, {"member": "e⁻ + MoF4 → MoF3⁺ + F + 2 e⁻ (X = F)", "ωB97M-V": 14.03, "PBE0-D3(BJ)": 13.97, "r²SCAN-D4": 14.02, "B2GP-PLYP-D3(BJ)": 14.01, "CCSD(T)": 14.01}, {"member": "e⁻ + MoF3Cl → MoF3⁺ + Cl + 2 e⁻ (X = Cl)", "ωB97M-V": 12.8, "PBE0-D3(BJ)": 12.85, "r²SCAN-D4": 12.84, "B2GP-PLYP-D3(BJ)": 12.8, "CCSD(T)": 12.77}, {"member": "e⁻ + MoF3(NH2) → MoF3⁺ + NH2 + 2 e⁻ (X = NH2, amido)", "ωB97M-V": 12.41, "PBE0-D3(BJ)": 12.39, "r²SCAN-D4": 12.25, "B2GP-PLYP-D3(BJ)": 12.42, "CCSD(T)": 12.43}], "agreement": {"margin": 0.05, "all methods": {"on_each_member's_sign": {"agree": 5, "disagree": 0}, "on_each_pair's_order": {"agree": 10, "disagree": 0}}, "PBE0-D3(BJ) against ωB97M-V": {"on_each_member's_sign": {"agree": 5, "disagree": 0}, "on_each_pair's_order": {"agree": 10, "disagree": 0}, "mean_difference": -0.024, "mean_absolute_difference_as_percent_of_the_mean_size": 0.3, "mean_absolute_difference_in_changes_between_members_as_percent_of_their_mean_size": 5.8}, "r²SCAN-D4 against ωB97M-V": {"on_each_member's_sign": {"agree": 5, "disagree": 0}, "on_each_pair's_order": {"agree": 10, "disagree": 0}, "mean_difference": -0.094, "mean_absolute_difference_as_percent_of_the_mean_size": 0.9, "mean_absolute_difference_in_changes_between_members_as_percent_of_their_mean_size": 12.2}, "B2GP-PLYP-D3(BJ) against ωB97M-V": {"on_each_member's_sign": {"agree": 5, "disagree": 0}, "on_each_pair's_order": {"agree": 10, "disagree": 0}, "mean_difference": -0.026, "mean_absolute_difference_as_percent_of_the_mean_size": 0.2, "mean_absolute_difference_in_changes_between_members_as_percent_of_their_mean_size": 4.3}, "CCSD(T) against ωB97M-V": {"on_each_member's_sign": {"agree": 5, "disagree": 0}, "on_each_pair's_order": {"agree": 10, "disagree": 0}, "mean_difference": 0.0, "mean_absolute_difference_as_percent_of_the_mean_size": 0.2, "mean_absolute_difference_in_changes_between_members_as_percent_of_their_mean_size": 2.6}}}, {"quantity": "the threshold at 0 K of dissociative attachment, with the electron on what remains, in eV", "methods_and_checks": ["A threshold is the least energy that an electron has to bring for the parts at rest, with no barrier or resonance calculated, and a negative one means that the step gives out energy. Single points in PySCF, in a triple-zeta basis with diffuse functions (quadruple zeta for CCSD(T)), on ωB97X-D3(BJ) structures, with a shared spin–orbit shift and, unless the value is vertical, zero-point energy. A member may never have been made. Each ion has the lowest form that any start reached. Other isomers weren't searched for, and may lie lower. Thresholds of attachment aren't checked against measurements."], "members": [{"member": "e⁻ + MoHF3 → MoF3⁻ + H (X = H)", "note": "The triplet of MoF3⁻ lies too close to its quintet to be sure of its spin.", "ωB97M-V": 1.24, "PBE0-D3(BJ)": 1.16, "r²SCAN-D4": 1.36, "B2GP-PLYP-D3(BJ)": 1.16, "CCSD(T)": 1.16}, {"member": "e⁻ + MoMeF3 → MoF3⁻ + CH3 (X = Me)", "note": "The triplet of MoF3⁻ lies too close to its quintet to be sure of its spin.", "ωB97M-V": 1.06, "PBE0-D3(BJ)": 1.06, "r²SCAN-D4": 1.09, "B2GP-PLYP-D3(BJ)": 1.05, "CCSD(T)": 0.97}, {"member": "e⁻ + MoF4 → MoF3⁻ + F (X = F)", "note": "The triplet of MoF3⁻ lies too close to its quintet to be sure of its spin.", "ωB97M-V": 3.3, "PBE0-D3(BJ)": 3.24, "r²SCAN-D4": 3.53, "B2GP-PLYP-D3(BJ)": 3.29, "CCSD(T)": 3.18}, {"member": "e⁻ + MoF3Cl → MoF3⁻ + Cl (X = Cl)", "note": "The triplet of MoF3⁻ lies too close to its quintet to be sure of its spin.", "ωB97M-V": 2.06, "PBE0-D3(BJ)": 2.12, "r²SCAN-D4": 2.35, "B2GP-PLYP-D3(BJ)": 2.08, "CCSD(T)": 1.94}, {"member": "e⁻ + MoF3(NH2) → MoF3⁻ + NH2 (X = NH2, amido)", "note": "The triplet of MoF3⁻ lies too close to its quintet to be sure of its spin.", "ωB97M-V": 1.68, "PBE0-D3(BJ)": 1.67, "r²SCAN-D4": 1.76, "B2GP-PLYP-D3(BJ)": 1.7, "CCSD(T)": 1.6}], "agreement": {"margin": 0.05, "all methods": {"on_each_member's_sign": {"agree": 5, "disagree": 0}, "on_each_pair's_order": {"agree": 10, "disagree": 0}}, "PBE0-D3(BJ) against ωB97M-V": {"on_each_member's_sign": {"agree": 5, "disagree": 0}, "on_each_pair's_order": {"agree": 10, "disagree": 0}, "mean_difference": -0.018, "mean_absolute_difference_as_percent_of_the_mean_size": 2.2, "mean_absolute_difference_in_changes_between_members_as_percent_of_their_mean_size": 6.4}, "r²SCAN-D4 against ωB97M-V": {"on_each_member's_sign": {"agree": 5, "disagree": 0}, "on_each_pair's_order": {"agree": 10, "disagree": 0}, "mean_difference": 0.15, "mean_absolute_difference_as_percent_of_the_mean_size": 8.0, "mean_absolute_difference_in_changes_between_members_as_percent_of_their_mean_size": 12.6}, "B2GP-PLYP-D3(BJ) against ωB97M-V": {"on_each_member's_sign": {"agree": 5, "disagree": 0}, "on_each_pair's_order": {"agree": 10, "disagree": 0}, "mean_difference": -0.012, "mean_absolute_difference_as_percent_of_the_mean_size": 1.5, "mean_absolute_difference_in_changes_between_members_as_percent_of_their_mean_size": 4.3}, "CCSD(T) against ωB97M-V": {"on_each_member's_sign": {"agree": 5, "disagree": 0}, "on_each_pair's_order": {"agree": 10, "disagree": 0}, "mean_difference": -0.098, "mean_absolute_difference_as_percent_of_the_mean_size": 5.2, "mean_absolute_difference_in_changes_between_members_as_percent_of_their_mean_size": 2.3}}}]}